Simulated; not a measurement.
{"formula": "NiCoTe2", "space_group": "Ibam", "property": "magnetic ordering temperature, exchange couplings and magnons", "method": {"name": "r²SCAN linear response, with a classical Monte Carlo", "program": "The DFT code and UppASD 6.0.2"}, "notes": ["The spins are turned slightly, with all the electrons free to relax, and the energy is mapped on E = −Σ J e·e over pairs of unit vectors, so a positive J favours parallel spins.", "The Curie–Weiss temperature is much rougher than an ordering temperature, and can have the wrong sign where couplings compete.", "A coupling's neighbours are the number of such pairs that an atom of its first site has, on average.", "The values leave out spin–orbit coupling.", "The remaining notes are on the crystal's structure and ground state.", "r²SCAN+rVV10 can give a metal moments that are too large, or that the real one lacks, and can choose the wrong order.", "r²SCAN puts the magnetic metals Cr, Fe and Co too low in energy beside many of their compounds, so this crystal's energy above the hull may be too high."], "caution": "Some of these results are doubtful; see the notes after them.", "values": {"neel_temperature_K": 456, "mean_field_temperature_K": 598, "curie_weiss_temperature_K": 377, "model_keeps_the_order": true, "magnon_bandwidth_meV": 248, "fastest_magnon_speed_km_per_s": 38, "slowest_magnon_speed_km_per_s": 28, "mean_spins_with_what_they_induce_μB": {"Co": 2.11}, "chief_couplings": [{"pair": "Co–Co", "distance_Å": 2.6, "neighbours": 2, "spins": "parallel", "J_meV": 41.3}, {"pair": "Co–Co", "distance_Å": 5.2, "neighbours": 2, "spins": "parallel", "J_meV": -10.9}, {"pair": "Co–Co", "distance_Å": 5.35, "neighbours": 2, "spins": "parallel", "J_meV": 6.8}, {"pair": "Co–Co", "distance_Å": 5.95, "neighbours": 4, "spins": "parallel", "J_meV": 7.8}, {"pair": "Co–Co", "distance_Å": 7.21, "neighbours": 8, "spins": "opposed", "J_meV": -1.8}, {"pair": "Co–Co", "distance_Å": 7.46, "neighbours": 4, "spins": "parallel", "J_meV": 3.5}, {"pair": "Co–Co", "distance_Å": 8.5, "neighbours": 4, "spins": "opposed", "J_meV": -2.5}, {"pair": "Co–Co", "distance_Å": 8.5, "neighbours": 4, "spins": "opposed", "J_meV": -0.4}]}, "structure": {"cell": {"a": 5.351, "b": 12.343, "c": 5.203}, "sites": [["Ni", "4a", 0, 0, 0.25], ["Co", "4b", 0.5, 0, 0.25], ["Te", "8j", 0.2521, 0.3633, 0]], "relaxed_in": "r²SCAN+rVV10", "starting_structure": "a calculated one from the Alexandria database"}, "ground_state": {"method": "r²SCAN+rVV10", "program": "dft", "energy_above_hull_meV_per_atom": 113, "magnetic_order": "antiferromagnetic"}, "notes_on_the_results": {"notes": ["With all its spins parallel, the crystal lies 9.7 meV per spin above this order in r²SCAN+rVV10, which is far less than in the model. So its spins don't follow the model, and none of these values can be relied on.", "In this calculation it is a metal. The moments on Ni (0.43 μB) and Te (0.11 μB) count as induced, and not as spins. Induced moments are by Hirshfeld's partitioning.", "All of one atom's couplings add up to: Co +155 meV. In such a sum each counts as positive where it favours this order. The model fades them out between 12 and 24 Å, and each sum is of the faded ones, though the chief couplings are given whole. In the model, parallel spins lie 29 meV per spin above this order, with the structure held.", "In the model this order is stable against every small turn, so no spiral, canting or other order lies lower.", "The magnons are from linear spin-wave theory without anisotropy. The higher magnons would be broadened by the electrons' spin flips.", "The response is on a k-mesh of 324 points, with a smearing of 0.1 eV.", "A metal's distant couplings converge slowly. In our test on 142 metals of up to 16 atoms, by the force theorem, a k-mesh 1.5 times as fine, with the couplings faded out by 36 Å, changed the mean-field temperature by a median 1%. It changed those stiffnesses and magnon speeds that we would give as values by a median 3%, and one in ten by over 14%, and it reversed the order's stability against small turns in 9 of the metals.", "The remaining notes are on the crystal's structure and ground state.", "Another structure of this formula, one from the Materials Project in space group P-3m1, lies 10 meV per atom below the crystal.", "Against the structure on which the magnetic orders were first compared, the lowest one's relaxation strains the crystal by up to 3.0%."]}, "run_times": {"this_property": ["r²SCAN single point (16 atoms, 48 k-points, spin-polarised, light settings): 10 s on 4 vCPUs (AMD EPYC).", "r²SCAN single point with exchange couplings (16 atoms, 324 k-points, spin-polarised): 10 min on 16 vCPUs (Intel Xeon).", "UppASD, classical Heisenberg Monte Carlo temperature scan with the model's ground state and spin waves (4 spins and 1,296 couplings per cell, supercells of some thousands of spins): 6.8 min on 2 vCPUs (Intel Xeon).", "Together these used 3.0 vCPU-hours."]}}